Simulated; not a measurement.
{"formula": "La2PtAu", "space_group": "P2_1/m", "property": "optical response and colour of a metal", "method": {"name": "r²SCAN", "program": "dft", "known_error": "In our tests on 21 metals, its reflectance near 633 nm missed the measured one by 4 percentage points in the median, but by 19 to 28 in copper, TiN and AuAl₂, and in an earlier test by 38 in VN."}, "notes": ["The spectrum is that of independent particles, without local fields or spin–orbit coupling. The free electrons' damping isn't calculated, but taken as 0.1 eV. The transitions between bands are smeared by 0.1 eV, and their lifetimes, which would smooth peaks and dips, are left out.", "A reflectance is a flat surface's at normal incidence, and the colour is that of its mirror reflection in daylight. They and ε are means over polarisations. The film is free-standing and has that mean ε, and the sunlight is AM1.5G. The sphere is far smaller than the wavelength, and a value for a range is a mean over photon energy. The dip is the lowest clear local minimum from 390 to 750 nm, and its place is only rough.", "r²SCAN puts the filled d bands of Au too high, so any transitions from them begin too low, in a true metal by some tenths of an eV. r²SCAN misplaces the f levels of La, so the transitions from or to them are unreliable.", "The lowest plasmon is taken as the first energy at which ε₁ rises through zero with an ε₂ under 2, or under 5 if that zero is sharp. The strongest peak of energy loss can lie far higher. Over 8 eV ε₁ often grazes zero, so the plasmon can be many eV wide, and another zero could have counted. Its energy hasn't been tested against measurement."], "structure": {"cell": {"a": 6.126, "b": 4.605, "c": 8.003, "beta": 109.94}, "sites": [["La", "2e", 0.2246, 0.25, 0.4395], ["La", "2e", 0.2336, 0.25, 0.9251], ["Pt", "2e", 0.6877, 0.25, 0.2947], ["Au", "2e", 0.6797, 0.25, 0.7936]], "relaxed_in": "r²SCAN", "starting_structure": "a calculated one from the Open Quantum Materials Database"}, "values": {"unscreened_plasma_energy_of_free_electrons_eV": 4.53, "least_unscreened_plasma_energy_over_polarisations_eV": 4.19, "polarisation_of_plasmon_and_onset": "in the direction in which the crystal conducts best", "lowest_plasmon_eV": 12.12, "interband_onset_eV": null, "reflectance_percent": {"450 nm": 34, "550 nm": 44, "633 nm": 56, "650 nm": 57}, "permittivity_at_633_nm": {"ε1": -5.3, "ε2": 10}, "dip_in_reflectance": {"wavelength_nm": 480, "reflectance_percent": 33}, "interband_ε2": {"0.5 eV": 46, "0.75 eV": 29, "1 eV": 21, "1.25 eV": 19, "1.5 eV": 16, "2 eV": 9.7, "3 eV": 9.4, "5 eV": 6.9}, "plasmonic_quality_−ε1/ε2_at_633_nm": 0.51, "colour_CIELAB": {"L*": 73, "a*": 8, "b*": 13, "C*": 15}, "sunlight_absorbed_by_an_opaque_piece_percent": 43, "daylight_through_a_10_nm_film_percent": 46, "width_of_hyperbolic_range_eV": 0.0, "absorption_of_a_small_sphere_in_water_um2_per_um3": {"400 to 700 nm": 23, "700 to 1350 nm": 7.2}, "mean_interband_ε2_from_800_to_2500_nm": 24}, "ground_state": {"method": "r²SCAN", "program": "dft", "energy_above_hull_meV_per_atom": 0, "magnetic_order": "none"}, "notes_on_the_results": {"notes": ["The free electrons' plasma energy is 4.53 eV (4.9 along b, 4.5 perpendicular to the bc plane and 4.2 along c). The plasmon is given for light polarised in the direction in which the crystal conducts best. That polarisation's ε₁ first rises through zero at 2.32 eV, but with an ε₂ of 8.5 that is too damped to count as a plasmon. The lowest zero that is sharp, or has little loss, is the plasmon at 12.12 eV.", "Up to 8 eV, the mean ε₂ of the transitions between bands has a local peak of 11 at 3.3 eV. For light polarised in the direction in which the crystal conducts best, the ε₂ of the transitions between bands is already over 1 at 0.3 eV, the lowest energy that is looked at, so no onset is given. A clear window, in which it stays under 1 just above the plasmon, is looked for only where the plasmon lies under 5 eV.", "At 633 nm, depending on the polarisation, the reflectance runs from 50 to 60%, a contrast of 10 points.", "Between 0.5 and 5 eV, a small sphere of it in water absorbs with its most prominent peak at 2.32 eV, where its cross-section for each volume is 31 μm² per μm³ and ε is −1.4 + 6.7i for the polarisation that absorbs most. By 5 eV that cross-section has risen further, to 65. The sphere's plasmon needs ε₁ near −3.5 and a small ε₂.", "From 3.49 eV to 3.90 eV, ε₁ is negative for one polarisation and positive for another, and that is the widest of several such stretches. But to count as hyperbolic it has to be larger in size than ε₂ in both, and no such range is 0.05 eV wide. Within that stretch it comes nearest at 3.76 eV, where ε is −0.59 + 9.8i along b and 1.4 + 9.2i along a."]}, "run_times": {"this_property": ["r²SCAN single point with independent-particle optics (8 atoms, 294 k-points, 147-point k-mesh for the optics, 178 bands, k·p interpolation between the k-points): 4.3 min on 4 vCPUs (Intel Xeon)."]}}